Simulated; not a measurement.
{"formula": "InVO4", "space_group": "Cmcm", "property": "quasiparticle band gap", "method": {"name": "G₀W₀ from r²SCAN with the DFT code's correction for the incomplete basis, without phonons or spin–orbit coupling, but for the values that name the coupling", "program": "The DFT code, with the basis correction from", "known_error": "In our tests on 28 compounds of Ti, V or Cr, G₀W₀ from r²SCAN with the basis correction and the self-energy's diagonal alone missed 9 measured band gaps by 0.3 eV on average (by 6% in the median) and by 0.9 at worst, and was too wide in 7 and too narrow in 2. It lay from 0.27 eV below to 2.61 eV above the 19 measured optical gaps, which excitons can lower, and differed from them by 32% in the median. Spin–orbit coupling was included in 24 of those tests."}, "notes": ["For the gap with spin–orbit coupling, each band edge is moved as the coupling moves it in r²SCAN.", "Excitons absorb light below this gap: by some tens of meV in a covalent semiconductor, by up to several tenths of an eV in an oxide, and by 1 to 4 eV where molecular ions or separate groups, such as NO₂⁻ or VO₄³⁻, hold them.", "Coordinates of k are in the reciprocal axes of the conventional cell."], "caution": "Some of these results are doubtful; see the notes after them.", "values": {"band_gap_eV": 5.18, "gap_type": "direct, or nearly so", "valence_top_at": "zone-boundary point k = (0, 1, 0)", "conduction_bottom_at": "zone-boundary point k = (0, 1, 0)", "least_direct_gap_eV": 5.18, "numerical_error_eV": 0.25, "quasiparticle_weight_at_valence_top": 0.75, "quasiparticle_weight_at_conduction_bottom": 0.76, "gap_between_the_same_states_in_r²SCAN_eV": 3.6, "gap_between_the_same_states_with_bare_exchange_eV": 15.0, "band_gap_with_spin_orbit_eV": 5.18, "least_direct_gap_with_spin_orbit_eV": 5.18}, "structure": {"cell": {"a": 5.745, "b": 8.523, "c": 6.645}, "sites": [["In", "4a", 0, 0, 0], ["V", "4c", 0, 0.3599, 0.25], ["O", "8f", 0, 0.248, 0.0458], ["O", "8g", 0.2431, 0.9752, 0.25]], "relaxed_in": "r²SCAN", "starting_structure": "a measured one from the Crystallography Open Database"}, "ground_state": {"method": "r²SCAN", "program": "dft", "energy_above_hull_meV_per_atom": 0, "band_gap_eV": 3.6, "magnetic_order": "none"}, "notes_on_the_results": {"notes": ["Other k-points, in another valley or along a flat band, lie so near an edge in energy that whether the gap is direct is too close to tell.", "On 64 k-points, with the screening and the empty bands cut off at 100 eV, G₀W₀'s gap is an unconverged 5.36 eV between the final edge states. Extrapolating the mesh, from 32 and 64 points, changes that by −0.01 eV. The DFT code's own correction for the incomplete basis, taken from two further runs on that finer mesh, one without it and one with it and with the program's own choice of bands and screening cutoff, changes it by −0.17 eV. The numerical error is about ±0.25 eV, mostly from the basis. The basis's share of that error isn't measured for this crystal, but is taken as 40% of the correction, and at least 0.25 eV.", "The compact d levels of V converge very slowly with the basis in GW, so where they form a band edge, the gap rests on the DFT code's correction for that basis, and may be off by a few tenths of an eV. Its accuracy isn't established for V, where the error may be larger.", "Spin–orbit coupling changes r²SCAN's gap by under 0.02 eV.", "As is usual, this G₀W₀ takes only the self-energy's diagonal, and linearises the quasiparticle equation. The weights Z are from the runs without the basis correction.", "The DFT code gives the quasiparticle levels and their correction for the basis, and our own scripts extrapolate them in k-points and interpolate them onto a denser mesh of k-points."]}, "run_times": {"this_property": ["G₀W₀@r²SCAN quasiparticle energies with their ground state (12 atoms, 32 k-points, 419 bands, 100 eV screening cutoff): 11 min on 4 vCPUs (Intel Xeon).", "G₀W₀@r²SCAN quasiparticle energies with their ground state (12 atoms, 64 k-points, 419 bands, 100 eV screening cutoff): 12 min on 16 vCPUs (Intel Xeon).", "r²SCAN single point with band energies (12 atoms, 60 k-points, bands at 12 k-points): 10 s on 4 vCPUs (Intel Xeon).", "G₀W₀@r²SCAN quasiparticle energies without the basis correction, with their ground state (12 atoms, 64 k-points, 419 bands, 100 eV screening cutoff): 99 s on 4 vCPUs (Intel Xeon).", "G₀W₀@r²SCAN quasiparticle energies with the basis correction, with their ground state (12 atoms, 64 k-points, 290 bands, 100 eV screening cutoff): 99 s on 4 vCPUs (Intel Xeon).", "r²SCAN+SOC single point with band energies (12 atoms, 60 k-points, with a search for the band edges): 78 s on 16 vCPUs (AMD EPYC).", "Together these used 4.5 vCPU-hours."]}}